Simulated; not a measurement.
{"material": "amorphous SiO₂/largely crystalline HfO₂ with an oxide layer of 50% B and 50% Lu", "family": "dipole layers between amorphous silica and largely crystalline hafnia", "design": {"dopant": "B", "codopant": "Lu", "share": 50}, "added_cations_1e14_per_cm2": {"B": 3.63, "Lu": 3.63}, "method": "Learned potentials made this structure. NEP89 quenched the two films, and PET-MAD relaxed them, and then, with every mass set to 25 u, melted the middle of the stack at 5000 K, held it at 3200 K for 4.5 ps, cooled it to 1400 K in 9 ps and then to 100 K, and relaxed it. r²SCAN at 500 eV (PAW, Γ point, dipole correction) then relaxed it for up to 12 steps, towards 0.12 eV/Å. Atoms tagged 0 stayed where the potentials put them, and those tagged 2 moved as one body. The undoped stacks' and crystalline oxides' values were calculated beforehand in the DFT code, with the same PAW files. A threshold shift is the vacuum step of a blank, which is the same stack with a layer of HfO₂, less this stack's.", "check_against_measurements": "This method missed its check: for six elements, differences between mean shifts were 0.32 V off, where 0.25 was allowed and predicting no change gives 0.44. That supports a large change's direction, and not its size. The other quantities are unchecked. No measured shift was compared for B. No measured shift was compared for Lu.", "limits": "There is no silicon channel, gate metal or fixed charge, and the layer was put at the interface by hand. The potentials have no explicit long-range electrostatics. PET-MAD's energies favour large dipoles more than r²SCAN's do, so it probably exaggerates differences between layers. The slab's free faces can set its gap. The melt's height is fixed by an assumed volume for each oxide, which the added thickness mostly repeats.", "note": "This is one small glass. Its step scatters from glass to glass by 0.6 to 1.2 V, depending on the layer, so only the mean of many is a prediction. A state's shares are as the DFT code divides it among the atoms, and another division would give other shares.", "zero_of_the_shifts": "The blank only adds HfO₂ to HfO₂, which should shift nothing, yet its vacuum step lies 0.26 ± 0.05 V from that of the stack with no layer, for an unknown cause. So the zero of these shifts is unsure by about that much, and those from the blank were mostly more negative than the measured ones. This layer's mean shift is negative from the blank and positive from the stack with no layer, so the calculation doesn't show which way it moves a threshold.", "threshold_shift_of_all_cells_V": {"mean": -0.141, "standard_error": 0.079, "cells": 125, "mean_from_the_stack_with_no_layer": 0.133}, "r2SCAN": {"vacuum_step_hafnia_less_silica_eV": -1.894, "slab_gap_eV": 3.805, "highest_filled_state_shares": {"O": 0.85, "Si": 0.0, "Hf": 0.02, "B": 0.02, "Lu": 0.12}, "lowest_empty_state_shares": {"O": 0.39, "Si": 0.0, "Hf": 0.61, "B": 0.0, "Lu": 0.0}, "threshold_shift_V": 0.217, "largest_force_left_eV_per_angstrom": 0.115, "dopants": {"B": {"effective_coordination_number": 2.91, "oxygen_bond_angstrom": 1.373, "share_of_its_oxygens_on_Si": 0.25, "share_of_its_oxygens_on_Hf": 0.67}, "Lu": {"effective_coordination_number": 5.14, "oxygen_bond_angstrom": 2.201, "share_of_its_oxygens_on_Si": 0.28, "share_of_its_oxygens_on_Hf": 0.67}}, "Si_O_Si_bridges": 43, "oxygens_on_one_Si": 10, "O_O_bonds": 0}, "structure_from_the_learned_potentials": {"cell_angstrom": [10.5, 10.5, 29.0], "elements": "O O O O Si O O Si Si Si O O Si O O O O Si Si O O O O O Si Si O Si O O O O O Si Si Si O Si Si Si Si O O O O O O Si O O O O O O O O O O Si Si Si O O Si O O Si O O O Si O O O Hf O O Hf O O O Hf O O Hf O Hf Hf O O O O Hf Hf Hf O O O Hf Hf O O O O O O O Hf Hf Hf Hf O O Hf Hf O O O O Hf O O Hf Hf O Hf O Hf O O O Hf O O O O O O Hf O O O O O O O B Lu O B Lu O O O O O Lu B Lu B O O O O", "tags": "01001011111001110110111010011010100000000111001001101010000100000110111021211212122221222112111221122222221111111222111112112112121212122222121111111111111111111111", "positions_angstrom": [[6.782, 2.084, 7.514], [8.851, 8.528, 10.818], [2.41, 1.189, 8.311], [6.141, 0.869, 5.274], [0.993, 6.328, 12.121], [6.708, 7.78, 6.542], [5.678, 5.062, 11.759], [10.331, 0.853, 11.562], [10.201, 5.243, 9.794], [4.456, 6.041, 16.048], [3.582, 3.698, 12.809], [4.824, 8.987, 5.395], [7.979, 6.825, 6.96], [6.193, 1.099, 9.87], [4.478, 6.26, 9.824], [0.905, 6.091, 10.51], [10.348, 5.186, 8.196], [2.395, 0.433, 9.768], [8.226, 7.383, 9.868], [9.706, 1.882, 7.916], [1.278, 0.904, 10.843], [3.078, 7.009, 15.897], [8.834, 5.951, 10.251], [5.014, 4.557, 7.711], [5.235, 0.871, 11.125], [10.426, 5.354, 6.58], [1.465, 5.712, 6.129], [9.941, 3.738, 12.239], [2.144, 9.378, 9.348], [2.702, 5.34, 8.406], [9.987, 3.833, 10.61], [10.083, 3.88, 6.024], [10.143, 2.16, 12.545], [9.359, 0.531, 8.751], [7.016, 2.098, 5.901], [4.957, 0.007, 6.002], [5.346, 5.989, 5.452], [6.513, 0.741, 8.371], [1.21, 9.049, 8.034], [5.143, 7.518, 6.062], [9.977, 2.309, 6.37], [6.689, 7.241, 10.232], [10.072, 10.04, 12.481], [0.664, 4.74, 12.709], [9.336, 6.486, 6.085], [7.905, 10.429, 8.389], [5.438, 2.254, 11.957], [2.366, 6.455, 7.279], [0.948, 1.643, 6.035], [5.6, 9.976, 11.858], [3.744, 0.684, 10.567], [7.331, 5.355, 7.15], [10.336, 7.353, 12.627], [8.602, 1.874, 5.561], [4.147, 3.701, 10.122], [1.222, 7.476, 7.825], [6.362, 3.542, 5.501], [3.753, 7.246, 6.925], [2.174, 0.802, 6.715], [5.494, 6.533, 11.038], [5.979, 4.816, 6.431], [10.334, 9.829, 8.31], [5.356, 10.391, 7.6], [4.13, 4.898, 9.027], [1.809, 9.721, 6.687], [2.356, 6.556, 12.867], [4.709, 3.712, 11.685], [3.577, 0.885, 5.895], [9.301, 0.896, 10.32], [4.289, 4.669, 15.257], [9.297, 8.595, 12.399], [8.545, 7.534, 8.28], [7.683, 5.623, 21.899], [2.24, 1.636, 20.118], [2.431, 6.742, 22.196], [7.435, 1.094, 17.719], [9.964, 4.504, 15.259], [9.433, 1.49, 22.197], [9.066, 9.365, 19.254], [7.681, 8.149, 21.707], [8.739, 2.051, 15.933], [4.181, 4.158, 23.296], [4.173, 2.902, 21.713], [5.931, 8.114, 23.659], [2.431, 1.493, 22.197], [9.57, 3.792, 20.043], [5.933, 6.74, 22.191], [4.18, 9.407, 23.294], [2.434, 5.308, 23.726], [0.657, 9.37, 17.445], [8.109, 8.44, 13.492], [0.678, 8.148, 21.71], [7.724, 0.473, 19.581], [5.41, 0.404, 17.326], [4.348, 5.477, 19.493], [5.934, 5.306, 23.72], [0.679, 2.899, 21.715], [2.14, 9.317, 19.575], [7.564, 7.971, 15.39], [5.932, 1.491, 22.196], [9.432, 2.863, 23.668], [2.429, 8.115, 23.665], [5.931, 0.055, 23.722], [2.432, 0.057, 23.724], [4.181, 0.376, 21.904], [7.681, 2.898, 21.712], [8.869, 6.383, 19.938], [0.868, 3.221, 19.454], [7.689, 7.821, 19.232], [4.148, 9.014, 19.684], [4.195, 2.36, 19.533], [4.201, 0.368, 18.993], [2.846, 4.05, 19.41], [0.681, 9.404, 23.295], [7.682, 9.403, 23.293], [9.432, 0.053, 23.724], [2.902, 6.905, 19.836], [7.824, 7.176, 17.376], [5.92, 6.838, 20.036], [7.812, 4.51, 19.917], [9.534, 1.198, 20.124], [7.682, 0.374, 21.906], [9.26, 5.506, 17.008], [0.534, 10.462, 19.24], [9.431, 8.112, 23.662], [4.295, 8.798, 15.516], [5.565, 7.051, 15.4], [7.683, 4.157, 23.292], [6.205, 9.382, 16.06], [9.43, 5.306, 23.722], [0.051, 7.167, 17.135], [0.682, 4.155, 23.299], [5.695, 4.043, 19.827], [5.93, 2.866, 23.664], [6.299, 1.72, 15.81], [0.682, 0.372, 21.904], [0.684, 5.621, 21.906], [2.43, 2.866, 23.669], [9.433, 6.74, 22.193], [4.173, 8.151, 21.71], [4.521, 2.386, 17.568], [4.18, 5.625, 21.905], [5.024, 7.636, 12.105], [0.667, 1.64, 18.122], [8.259, 5.951, 15.06], [2.08, 2.942, 15.253], [4.951, 8.939, 12.499], [2.435, 4.788, 14.082], [9.269, 8.881, 16.0], [10.239, 8.515, 16.83], [4.144, 2.486, 15.474], [4.596, 5.759, 17.614], [6.33, 9.45, 19.221], [8.74, 4.401, 13.162], [0.31, 4.282, 17.721], [4.246, 9.193, 13.625], [0.239, 2.642, 16.243], [8.958, 4.942, 14.41], [2.066, 7.651, 17.955], [7.551, 1.707, 16.372], [3.936, 0.256, 15.956], [4.051, 8.582, 17.737], [7.894, 4.509, 17.97], [6.081, 1.523, 20.153]]}, "structure_after_r2SCAN": {"cell_angstrom": [10.5, 10.5, 29.0], "elements": "O O O O Si O O Si Si Si O O Si O O O O Si Si O O O O O Si Si O Si O O O O O Si Si Si O Si Si Si Si O O O O O O Si O O O O O O O O O O Si Si Si O O Si O O Si O O O Si O O O Hf O O Hf O O O Hf O O Hf O Hf Hf O O O O Hf Hf Hf O O O Hf Hf O O O O O O O Hf Hf Hf Hf O O Hf Hf O O O O Hf O O Hf Hf O Hf O Hf O O O Hf O O O O O O Hf O O O O O O O B Lu O B Lu O O O O O Lu B Lu B O O O O", "tags": "01001011111001110110111010011010100000000111001001101010000100000110111021211212122221222112111221122222221111111222111112112112121212122222121111111111111111111111", "positions_angstrom": [[6.782, 2.084, 7.514], [8.959, 8.549, 10.759], [2.41, 1.189, 8.311], [6.141, 0.869, 5.274], [1.189, 6.373, 12.011], [6.708, 7.78, 6.542], [5.829, 4.997, 11.655], [10.452, 0.904, 11.52], [10.285, 5.269, 9.786], [4.866, 6.227, 15.921], [3.786, 3.791, 12.879], [4.824, 8.987, 5.395], [7.979, 6.825, 6.96], [6.222, 1.181, 9.853], [4.508, 6.248, 9.834], [1.016, 6.142, 10.415], [10.348, 5.186, 8.196], [2.455, 0.415, 9.747], [8.298, 7.38, 9.866], [9.706, 1.882, 7.916], [1.386, 0.996, 10.799], [3.471, 7.164, 15.79], [8.932, 5.97, 10.287], [5.014, 4.557, 7.711], [5.3, 0.823, 11.1], [10.426, 5.354, 6.58], [1.465, 5.712, 6.129], [10.192, 3.779, 12.221], [2.146, 9.368, 9.347], [2.702, 5.34, 8.406], [10.144, 3.86, 10.599], [10.083, 3.88, 6.024], [10.318, 2.196, 12.527], [9.359, 0.531, 8.751], [7.016, 2.098, 5.901], [4.957, 0.007, 6.002], [5.346, 5.989, 5.452], [6.513, 0.741, 8.371], [1.21, 9.049, 8.034], [5.143, 7.518, 6.062], [9.977, 2.309, 6.37], [6.757, 7.219, 10.187], [10.282, 10.057, 12.399], [0.955, 4.771, 12.603], [9.336, 6.486, 6.085], [7.905, 10.429, 8.389], [5.434, 2.196, 11.975], [2.366, 6.455, 7.279], [0.948, 1.643, 6.035], [5.764, 9.912, 11.74], [3.824, 0.569, 10.536], [7.331, 5.355, 7.15], [10.518, 7.372, 12.542], [8.602, 1.874, 5.561], [4.141, 3.697, 10.132], [1.222, 7.476, 7.825], [6.362, 3.542, 5.501], [3.753, 7.246, 6.925], [2.174, 0.802, 6.715], [5.588, 6.492, 11.003], [5.979, 4.816, 6.431], [10.334, 9.829, 8.31], [5.356, 10.391, 7.6], [4.13, 4.898, 9.027], [1.809, 9.721, 6.687], [2.557, 6.665, 12.724], [4.797, 3.698, 11.655], [3.577, 0.885, 5.895], [9.369, 0.92, 10.321], [4.647, 4.872, 15.128], [9.502, 8.627, 12.299], [8.545, 7.534, 8.28], [8.2, 5.849, 21.712], [2.759, 1.866, 19.933], [2.948, 6.968, 22.009], [7.939, 1.302, 17.482], [10.496, 4.79, 15.138], [9.95, 1.716, 22.01], [9.564, 9.596, 19.108], [8.198, 8.375, 21.52], [9.189, 2.28, 15.657], [4.698, 4.384, 23.109], [4.69, 3.128, 21.526], [6.448, 8.34, 23.472], [2.948, 1.719, 22.01], [10.101, 4.057, 19.914], [6.45, 6.966, 22.004], [4.697, 9.633, 23.106], [2.951, 5.534, 23.538], [1.117, 9.583, 17.278], [8.332, 8.518, 13.405], [1.195, 8.374, 21.522], [8.221, 0.712, 19.359], [5.886, 0.678, 17.094], [4.846, 5.698, 19.354], [6.451, 5.532, 23.532], [1.196, 3.125, 21.527], [2.628, 9.559, 19.422], [7.956, 8.127, 15.317], [6.449, 1.717, 22.008], [9.949, 3.089, 23.48], [2.946, 8.341, 23.478], [6.448, 0.281, 23.535], [2.949, 0.283, 23.536], [4.698, 0.602, 21.716], [8.198, 3.125, 21.524], [9.385, 6.606, 19.758], [1.383, 3.448, 19.301], [8.183, 8.057, 19.118], [4.642, 9.276, 19.506], [4.706, 2.595, 19.308], [4.716, 0.606, 18.794], [3.349, 4.286, 19.252], [1.198, 9.63, 23.107], [8.199, 9.629, 23.105], [9.949, 0.279, 23.537], [3.373, 7.11, 19.711], [8.287, 7.37, 17.285], [6.42, 7.068, 19.873], [8.325, 4.71, 19.763], [10.026, 1.442, 19.938], [8.199, 0.6, 21.718], [9.741, 5.738, 16.907], [1.015, 10.681, 19.059], [9.948, 8.338, 23.475], [4.694, 8.988, 15.416], [5.963, 7.245, 15.274], [8.2, 4.383, 23.105], [6.618, 9.579, 15.908], [9.948, 5.532, 23.534], [0.537, 7.38, 16.973], [1.199, 4.381, 23.111], [6.194, 4.27, 19.652], [6.447, 3.092, 23.476], [6.764, 1.936, 15.586], [1.199, 0.598, 21.717], [1.201, 5.847, 21.718], [2.947, 3.092, 23.482], [9.95, 6.966, 22.005], [4.69, 8.377, 21.522], [4.989, 2.623, 17.341], [4.698, 5.851, 21.717], [5.179, 7.577, 12.114], [1.15, 1.865, 17.967], [8.658, 6.097, 15.021], [2.486, 3.107, 15.177], [5.103, 8.903, 12.421], [2.671, 5.034, 14.107], [9.712, 9.044, 15.838], [10.706, 8.718, 16.657], [4.555, 2.685, 15.169], [5.091, 5.984, 17.478], [6.827, 9.678, 19.067], [9.051, 4.481, 13.189], [0.817, 4.52, 17.591], [4.394, 9.243, 13.524], [0.667, 2.86, 16.129], [9.371, 5.112, 14.361], [2.513, 7.848, 17.856], [8.021, 1.922, 16.134], [4.403, 0.473, 15.753], [4.471, 8.793, 17.582], [8.424, 4.646, 17.825], [6.6, 1.761, 19.956]]}, "run_times": ["melt and quench of 2 cells with the learned potential PET-MAD, 64 runs (164 atoms): 3,859 to 5,714 s each on 4 vCPUs (AMD EPYC, Intel Xeon).", "r²SCAN relaxation, 127 runs (164 atoms): 118 to 786 s each on 16 vCPUs (AMD EPYC, Intel Xeon).", "HSE06 single point, 4 runs (164 atoms): 453 to 815 s each on 16 vCPUs (AMD EPYC, Intel Xeon)."]}